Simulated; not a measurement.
{"formula": "Na3Pa2ZrSe6", "space_group": "C2/m", "property": "magnetic ground state among collinear orders", "method": {"name": "r²SCAN", "program": "dft", "known_error": "On compounds of Ce, Yb and the actinides in our tests, it told rightly whether a magnet has a net moment or is an antiferromagnet in 29 of 41, and gave moments to 30 of 43 that have no magnetic order. Its competing phases and elements may have used any of our builds. Put on one zero, their energies agreed within 0.13 meV per atom in nine of ten, but about one magnetic run in fifty ended in another state."}, "notes": ["The moments are spins alone, and a site's is that within a sphere whose radius is about 0.4 of its atom's shortest bond.", "The values with spin–orbit coupling rest on a further run, with no atom moved and the spins started along c. All the others leave it out.", "Few compounds of Pa have been made, so a missing competing phase is likelier than usual.", "A partly filled 5f shell has several states in r²SCAN, and a calculation can end in one that is up to 0.1 eV per atom above the lowest, with another gap and another ranking of the magnetic orders. In our tests, r²SCAN's volumes for metals with moments on uranium, plutonium or americium ran from 6% too small to 15% too large.", "DFT can miss strong correlation in the 5f bands of protactinium, so the real states at the Fermi level may be quite different.", "r²SCAN can give a metal moments that are too large, or that the real one lacks, and can choose the wrong order."], "caution": "Some of these results are doubtful; see the notes after them.", "values": {"magnetic_order": "antiferromagnetic", "kind_of_order_is_decided_in_this_method": true, "net_moment_μB_per_formula_unit": 0.0, "site_moments_μB": {"Pa": [1.29, -1.29], "Zr": [0.71, -0.71]}, "with_spin_orbit": {"sizes_of_spin_moments_μB": {"Pa": 1.19, "Zr": 0.71}}, "without_it_on_the_same_k_points": {"sizes_of_spin_moments_μB": {"Pa": 1.29, "Zr": 0.71}}, "list_of_orders": [{"order": "the ground state's order (spins opposed in none of the Pa–Zr pairs at 3.95 Å, none of the Pa–Pa pairs at 4.02 Å, none at 4.15 Å and all at 7.46 Å)", "energy_meV_per_magnetic_atom": -4.4}, {"order": "parallel spins", "energy_meV_per_magnetic_atom": 0}, {"order": "spins opposed in none of the Pa–Zr pairs at 3.95 Å, none of the Pa–Pa pairs at 4.02 Å, all at 4.15 Å and none at 7.46 Å", "energy_meV_per_magnetic_atom": 35}]}, "structure": {"cell": {"a": 18.382, "b": 4.021, "c": 8.534, "beta": 107.95}, "sites": [["Na", "2a", 0, 0, 0], ["Na", "4i", 0.3326, 0, 0.6685], ["Pa", "4i", 0.3363, 0, 0.1754], ["Zr", "2c", 0, 0, 0.5], ["Se", "4i", 0.1596, 0, 0.5791], ["Se", "4i", 0.1686, 0, 0.0767], ["Se", "4i", 0.5, 0, 0.7285]], "relaxed_in": "r²SCAN", "starting_structure": "a calculated one from the Alexandria database"}, "ground_state": {"method": "r²SCAN", "program": "dft", "energy_above_hull_meV_per_atom": 52}, "notes_on_the_results": {"notes": ["By their coarse meshes of k-points, the list's energies can be several meV off.", "The moments on protactinium are the spins alone, without the orbital moment, which opposes the spin and is usually as large or larger. The real moments on protactinium, and their order, may be quite different, and in many such metals they vanish.", "Spins are parallel out to 7.04 Å, and opposed in all of the Pa–Pa pairs at 7.46 Å and in all at 7.50 Å.", "This is the lowest state found from 12 collinear starts. The list's distances and energies, per Pa or Zr atom, are from rougher runs with fewer k-points, on the structure relaxed from parallel spins. With the full k-points, and relaxed only where that promised a gain, this state lies 5.1 meV per Pa or Zr atom below parallel spins. Relaxing this order promised next to no gain, so its structure is the one to which the parallel start relaxed. The list leaves out further states, from +38 up."]}}